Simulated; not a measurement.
{"property": "capture of carriers at a defect's level", "host": "zinc-blende GaAs", "formula": "GaAs", "space_group": "F-43m", "defect": "Ga on a site of As next to Ga on a site of As", "symbol": "Ga_As–Ga_As", "level": "(+2/+1)", "series": ["Capture at the levels of Ga_As–Ga_As in zinc-blende GaAs", "Capture at the (+2/+1) level of Ga_As in zinc-blende GaAs, alone and with a neighbouring defect"], "method": "Every value is calculated by DFT, and not measured, in our plane-wave PAW DFT code. Each is under its method's name: the screened hybrid HSE06; DD-r²SCAN, which is r²SCAN with a share of 1/ε∞ = 0.086 of unscreened exact exchange; the middle-range hybrid HISS; or plain r²SCAN, whose gap is too narrow. The cell has 216 sites, on r²SCAN's lattice, with one mean-value k-point and smooth cutoffs centred on 300 eV (HSE06 and HISS) and 360 eV (DD-r²SCAN and r²SCAN). The defect's runs and the band edges take large frozen cores for As. Each charge's start came from a search of many sites, shapes and spins in r²SCAN and HSE06, on an earlier build. HSE06 relaxed those starts. To find two states that a downhill path joins, one charge's structure is then given the other charge and relaxed. Each method relaxed both states at those spins, and followed each along the line through the minima, with closed shells kept unpolarised. Lower electronic states were searched for at both minima's structures, and not at the other points. The points take a looser SCF tolerance than the default, which moved a test's energy by under 0.2 meV. Where the carrier leaves its orbital on the defect, the difference of the two curves is extended as a straight line. Levels have Kumagai and Oba's correction (Phys. Rev. B 89, 195205), and count from that method's own band edges. The ions beyond the cell are added, as a second vibration that a point charge displaces, to the relaxation energies, Huang–Rhys factors, light, barriers and cross-sections. Cross-sections follow Alkauskas, Yan and Van de Walle (Phys. Rev. B 90, 075202), on each method's anharmonic curves. All take HSE06's electron–phonon coupling with the bands within 26 meV of the edge, uncorrected for the cell's charge, and a point charge's Sommerfeld factor at HSE06's harmonic mean mass. That analysis is by our own code. There is no spin–orbit coupling, dispersion term, vibrational entropy or narrowing of the gap by vibrations.", "lab_check": {"result": "This kind missed most of the marks that were set before it was compared with measurements. Only its levels passed. The figures are HSE06's, mostly for Si, Ge and GaN, and no gate oxide or silicon nitride was checked.", "levels": "Passed in HSE06 and DD-r²SCAN, and missed in the other two. 55 of 57 were found, and missed by 0.13 eV on average (10% of the gap), and by up to 0.67. DD-r²SCAN's missed by 0.13, HISS's by 0.18 and r²SCAN's by 0.28. Differences within a host missed by 0.14 eV, which is 90% of their mean size, though those over 0.2 eV had the right sign in 93% of pairs. The only three in oxides (Ga₂O₃ and ZnO) were all about 0.4 eV too shallow (34 to 71% of their depth). HSE06's gaps of GaN and AlN are 8% too narrow, and the other hybrids' 5 to 16% too wide. Oxides' gaps may be further off.", "relaxation_energies": "Missed. 20 were too large by 0.17 eV on average (53% of the measured mean), as an offset and not a factor, and the other hybrids' were larger still. In GaN about 0.07 eV of that comes from how the measured ones are defined. Changes within a host were good to 28%, and those over 0.1 eV had the right sign in 96% of pairs. Ten phonon energies were 37% too low, largely as they leave out the ions beyond the cell.", "light": "Missed. All 16 energies were too low, by 0.45 eV on average (17%; DD-r²SCAN's missed by 12% and HISS's by 11%) and by up to 1.3 in ZnO, though changes over 0.2 eV within a host all had the right sign. Ten widths in GaN were within 11% on average, but their order was unreliable.", "cross_sections": "Missed badly. 30 of 44 got a value. The 16 that release under three times their relaxation energy were off by a median factor of 10, and by up to 10⁵. The other 14 were off by a median factor of about 6,000, and by up to 10¹⁰ or more, nearly all too low, as were all 7 at attractive centres.", "barriers": "Missed. The cross-sections' own had a value for only 11, which missed by 0.02 eV on average, or as much as their size. Of the 16 classical barriers on the curves, 8 were under 0.1 eV, and the rest were 0.12 to 2.3 eV. So a high barrier or a small cross-section here doesn't show that the real capture is slow."}, "known_error": "A random sample, of 69 levels of 25 defects, was repeated in HSE06 in a cell about twice as large, at one k-point. In gaps over 2 eV the levels moved by 0.3% of the gap on average, the relaxation energies by 1.5% of their mean and the barriers by 5% of theirs. In narrower gaps those were 1.3%, 7% and 27%, the last mostly in a few cases. Cross-sections typically moved under twofold, but at worst by over 10⁵ (in Ge). By the later, fuller set of those repeats, about one in nine distances between the minima, and one in seven Huang–Rhys factors, moved by 10% or more. Searching 26 crossings in all coordinates changed their barriers by about 20% of their mean, and lowered 5 by over 0.1 eV. In a small cell, VASP's HSE06 repeated 172 sums of the two relaxation energies to 0.3% of their mean in the wider gaps, and to 0.5% in the narrower. In one more it ended in another electronic state, and was 55% higher. A barrier that rests on an extended curve is rough. Searching 61 defects again, with three times the random moves, found a lower state at 7 of their 183 stable charges (4%).", "definitions": "Q is the mass-weighted distance along the straight line from the higher charge's minimum (x = 0) to the lower's (x = 1). A charge's relaxation energy is its energy at the other's structure above its own minimum. Its phonon energy is from the cell's curvature along Q about that minimum, and its Huang–Rhys factor counts the phonons in its relaxation. A barrier on the curves is the least classical energy at which the two states meet, with the carrier at its band's edge. Tunnelling or a crossing off the line can make a real activation energy far lower, and a repulsive centre's field adds to it. Marcus's is (released − λ)²/4λ, for the mean relaxation energy λ, where the two are within twofold. A capture is inverted if it releases more than the final charge's relaxation energy. Light's energies are vertical ones, between the level and that band's edge. They're given where they lie in the gap and both charges keep the carrier on the defect, and don't show that it glows. A width is at half height, for a Gaussian. It takes one vibration along the line for all those in the cell, and so is narrower than they would give wherever soft and stiff ones both take part. A cross-section is for direct capture by many phonons alone, into one final structure, and is the coefficient over √(3kT/m), with the density-of-states mass. It leaves out capture through excited or hydrogen-like states, other vibrations, Auger capture and light, so a real one can be far larger. The carrier is taken to be in its band, though many oxides trap holes by themselves. A host's atom between the sites, with an empty site beside it, has sometimes just swung aside by about 1 Å, with its bonds whole. A small v is a vacancy.", "notes_with_values_in_HSE06_unless_they_name_another_method": ["Some of these results are doubtful; see the notes after them."], "band_gap_eV": {"HSE06": 1.35, "DD-r²SCAN": 1.35, "HISS": 1.72, "r²SCAN": 0.96}, "level_above_valence_band_eV": {"HSE06": 0.09, "DD-r²SCAN": 0.0, "HISS": 0.18, "r²SCAN": -0.45}, "distance_between_the_minima_u½Å": {"HSE06": 6.11, "DD-r²SCAN": 6.31, "HISS": 6.23, "r²SCAN": 13.8}, "longest_move_of_an_atom_Å": {"HSE06": 0.59, "DD-r²SCAN": 0.64, "HISS": 0.61, "r²SCAN": 1.37}, "part_of_each_relaxation_energy_from_ions_beyond_the_cell_eV": 0.01, "states": [{"charge": 2, "net_spin_μB": 0, "structure_in_HSE06": "One Ga lies on a 4-fold site of As, with 5 Ga at 2.41 to 2.59 Å. One Ga lies between the sites, with 6 Ga at 2.59 to 3.29 Å and 2 As at 3.05 Å. A 4-fold site of As is empty, 4.06 Å from the Ga and 1.71 Å from the Ga. Those two atoms are 2.59 Å apart.", "relaxation_is_a_rough_one_from_an_extended_curve_in": "HSE06 and DD-r²SCAN", "relaxation_energy_eV": {"HSE06": 0.28, "DD-r²SCAN": 0.2, "HISS": 0.34}, "phonon_energy_meV": {"HSE06": 9, "DD-r²SCAN": 9, "HISS": 10}, "Huang_Rhys_factor": {"HSE06": 28.0, "DD-r²SCAN": 20.0, "HISS": 33.0}}, {"charge": 1, "net_spin_μB": 1, "structure_in_HSE06": "One Ga lies on a 4-fold site of As, with 5 Ga at 2.38 to 2.91 Å. One Ga lies between the sites, with 4 Ga at 2.56 to 2.91 Å. A 4-fold site of As is empty, 3.96 Å from the Ga and 1.12 Å from the Ga. Those two atoms are 2.91 Å apart.", "relaxation_energy_eV": {"HSE06": 0.48, "DD-r²SCAN": 0.45, "HISS": 0.58, "r²SCAN": 0.58}, "phonon_energy_meV": {"HSE06": 10, "DD-r²SCAN": 8, "HISS": 11}, "Huang_Rhys_factor": {"HSE06": 48.0, "DD-r²SCAN": 53.0, "HISS": 51.0}}], "electron_capture": {"reaction": "Ga_As–Ga_As(+2) + e⁻ → Ga_As–Ga_As(+1)", "centre": "attractive", "energy_released_eV": {"HSE06": 1.26, "DD-r²SCAN": 1.35, "HISS": 1.54, "r²SCAN": 1.41}, "barrier_rests_on_an_extended_curve_in": "HSE06, DD-r²SCAN and HISS", "barrier_on_the_curves_eV": {"HSE06": 0.33, "DD-r²SCAN": 0.5, "HISS": 0.41}, "Marcus's_barrier_eV": {"HSE06": 0.51, "HISS": 0.62}, "emitted_light_eV": {"HSE06": 0.78, "DD-r²SCAN": 0.9, "HISS": 0.96, "r²SCAN": 0.83}, "its_width_at_0_K_eV": {"HSE06": 0.18, "DD-r²SCAN": 0.17, "HISS": 0.2}, "doubts_on_the_cross_section": "The coupling along the line is very weak, as it is where symmetry forbids it, so other vibrations, or a band just past the edge, may carry the capture. An attractive centre often captures much faster through its hydrogen-like states.", "direct_multiphonon_cross_section_at_300_K_cm²": {"HSE06": 3.1e-23, "DD-r²SCAN": "under 1e-24", "HISS": 1.9e-24}, "in_HSE06": {"coupling_eV_per_u½Å": 0.0001, "coupling_taken_at": "Ga_As–Ga_As(+2)", "Sommerfeld_factor_at_300_K": 5.9, "coefficient_at_300_K_cm³_per_s": 1.5e-15, "cross_section_cm²": {"150 K": "under 1e-24", "450 K": 7.2e-22}, "its_activation_energy_near_300_K_eV": 0.24}}, "hole_capture": {"reaction": "Ga_As–Ga_As(+1) + h⁺ → Ga_As–Ga_As(+2)", "centre": "repulsive", "energy_released_eV": {"HSE06": 0.09, "DD-r²SCAN": 0.0, "HISS": 0.18, "r²SCAN": -0.45}, "barrier_on_the_curves_eV": {"HSE06": 0.05, "DD-r²SCAN": 0.08, "HISS": 0.04}, "Marcus's_barrier_eV": {"HSE06": 0.06, "HISS": 0.04}, "absorbed_light_that_frees_the_carrier_eV": {"HSE06": 0.57, "DD-r²SCAN": 0.45, "HISS": 0.76, "r²SCAN": 0.12}, "direct_multiphonon_cross_section_at_300_K_cm²": {"HSE06": 5e-16, "DD-r²SCAN": 1.5e-16, "HISS": 1.1e-15}, "its_range_among_the_hybrids_in_decades": 0.9, "in_HSE06": {"coupling_eV_per_u½Å": 0.013, "coupling_taken_at": "Ga_As–Ga_As(+2)", "Sommerfeld_factor_at_300_K": 0.13, "coefficient_at_300_K_cm³_per_s": 7.7e-09, "cross_section_cm²": {"150 K": 6.5e-17, "450 K": 9.4e-16}, "its_activation_energy_near_300_K_eV": 0.05}}, "agreement_between_methods": {"the_level_lies": {"in the gap's lower half": "HSE06 and HISS", "outside the gap": "DD-r²SCAN and r²SCAN"}, "the_lower_barrier_on_the_curves_is": {"the hole's": "HSE06, DD-r²SCAN and HISS"}, "the_electron's_capture_is": {"inverted": "HSE06, DD-r²SCAN and HISS"}, "the_hole's_capture_is": {"not inverted": "HSE06, DD-r²SCAN and HISS"}, "range_of_λ_among_the_hybrids_as_percent_of_its_mean": 36}, "atoms_in_HSE06": {"orbital_that_takes_the_carrier": "By Löwdin's projections at x = 0.4 and one k-point, which can make like atoms differ, it has 22% on Ga2 (mostly p), 13% on Ga8 (mostly p), 13% on Ga7 (mostly p), 6% on As2 (mostly p) and 6% on As1 (mostly p), and 12% on the half of the atoms that is furthest from the defect.", "bonds_and_near_distances_that_change_most_Å_from_+2_to_+1": ["Ga1–Ga2 2.587 → 2.909", "Ga8–Ga2 2.792 → 2.559", "Ga7–Ga2 2.787 → 2.559", "Ga5–Ga2 2.714 → 2.629", "Ga6–Ga1 2.497 → 2.561", "Ga6–As3 2.486 → 2.536"], "columns": "atom | place at x = 0, in Å from the defect's middle | move to x = 1, in Å | moments at x = 0 and 1, in μB | Bader charges likewise", "nearest_atoms": ["Ga1 | 1.55 -1.55 0.17 | -0.07 0.07 -0.13 | 0.00 -0.01 | -0.20 -0.12", "Ga2 | -0.23 0.23 -0.46 | -0.35 0.35 0.33 | 0.00 0.22 | 0.21 0.14", "Ga3 | 0.09 -2.98 -1.11 | -0.02 0.00 -0.04 | 0.00 0.00 | 0.58 0.57", "Ga4 | 2.98 -0.09 -1.11 | 0.01 0.02 -0.04 | 0.00 0.00 | 0.58 0.57", "Ga5 | 0.46 -0.46 2.08 | 0.03 -0.02 -0.05 | 0.00 0.01 | 0.48 0.42", "Ga6 | 2.89 -2.89 1.79 | -0.10 0.10 0.02 | 0.00 -0.01 | 0.67 0.63", "Ga7 | 0.23 2.83 -1.33 | -0.03 -0.07 0.14 | 0.00 0.13 | 0.65 0.58", "Ga8 | -2.84 -0.23 -1.33 | 0.07 0.03 0.14 | 0.00 0.13 | 0.65 0.58", "Ga9 | -3.00 3.00 1.98 | 0.02 -0.02 -0.04 | 0.00 0.00 | 0.74 0.73", "As1 | 1.59 1.30 -2.65 | -0.01 0.02 0.02 | 0.00 0.06 | -0.82 -0.80", "As2 | -1.30 -1.59 -2.65 | -0.02 0.01 0.02 | 0.00 0.06 | -0.82 -0.80", "As3 | 4.30 -4.30 0.31 | -0.07 0.07 0.01 | 0.00 0.00 | -0.79 -0.78"]}, "curves_in_HSE06": {"columns": "x | Q in u½Å | the cell's energy in eV above its own minimum, of Ga_As–Ga_As(+2) | of Ga_As–Ga_As(+1). Brackets mark a point that the curve leaves out, as one charge's electrons are changing their state there or before it, and a dash one that wasn't obtained.", "points": ["-2.03 | -12.40 | 2.145 | –", "-1.52 | -9.30 | 1.181 | –", "-1.01 | -6.20 | 0.502 | (1.492)", "-0.51 | -3.10 | 0.117 | 1.056", "0.00 | 0.00 | 0.000 | 0.464", "0.20 | 1.22 | 0.015 | 0.295", "0.40 | 2.44 | 0.056 | 0.164", "0.60 | 3.67 | 0.115 | 0.072", "0.80 | 4.89 | 0.181 | 0.018", "1.00 | 6.11 | (0.240) | 0.000", "1.51 | 9.21 | (0.369) | 0.095", "2.01 | 12.31 | (0.605) | 0.311", "2.52 | 15.41 | (0.995) | 0.677", "3.03 | 18.51 | – | 1.166"]}, "host_crystal": {"primitive_cell_Å": ["2.8340 -2.8341 0.0000", "-2.8340 0.0000 -2.8340", "2.8340 2.8341 0.0000"], "supercell_matrix": [[3, 6, 3], [3, 0, 3], [3, 0, -3]], "nearest_image_Å": 17, "means_over_directions_in_r²SCAN": {"optical_permittivity": 11.67, "static_permittivity": 13.6, "mean_longitudinal_optical_phonon_meV": 36}, "masses_of_one_band_and_valley_in_HSE06": {"electron": {"density_of_states": 0.061, "harmonic_mean": 0.061}, "hole": {"density_of_states": 0.58, "harmonic_mean": 0.13}}}, "notes_on_the_results": {"notes_with_values_in_HSE06_unless_they_name_another_method": ["This Ga_As–Ga_As(+1) lies 0.12 eV above the lowest that was found at that charge, though at one k-point that may only reflect how it's turned. The level between the two charges' lowest states is at -0.03 eV from the valence band's edge.", "In the search for starts Ga_As–Ga_As(+1) had another spin within 0.1 eV, so its spin is undecided.", "In DD-r²SCAN and r²SCAN the level lies outside the gap, so one of the two charges would give up its carrier to a band.", "In DD-r²SCAN and HISS an atom moves by over 0.6 Å, so one straight vibration describes the change only roughly.", "In r²SCAN an atom ended over 0.25 Å from its start, so the values are for another structure than HSE06's.", "In r²SCAN the two states didn't keep one localised orbital and their own minima along the line, so there are no curves.", "In this host bonds that should be equal can come out slightly unequal. "]}, "run_times": ["HSE06 relaxation and search for lower electronic states in our DFT code, 3 runs (216 atoms): 29 to 31 s each on one H100.", "HSE06 in our DFT code: both charges' relaxations, the points of both curves, and the searches for lower electronic states (216 atoms): 315 s on one H100.", "HSE06 relaxation of the perfect supercell, and band edges in the primitive cell, in our DFT code (216 atoms): 13 s on one H200.", "HSE06 electron–phonon couplings with the band edges in our DFT code (216 atoms): 199 s on one H100.", "DD-r²SCAN in our DFT code: both charges' relaxations, the points of both curves, and the searches for lower electronic states (216 atoms): 431 s on one H100.", "DD-r²SCAN relaxation of the perfect supercell, and band edges in the primitive cell, in our DFT code (216 atoms): 17 s on one H100.", "HISS in our DFT code: both charges' relaxations, the points of both curves, and the searches for lower electronic states (216 atoms): 497 s on one H100.", "HISS relaxation of the perfect supercell, and band edges in the primitive cell, in our DFT code (216 atoms): 24 s on one H100.", "r²SCAN in our DFT code: both charges' relaxations, the points of both curves, and the searches for lower electronic states (216 atoms): 5,996 s on 32 vCPUs (AMD EPYC 9755).", "r²SCAN relaxation of the perfect supercell, and band edges in the primitive cell, in our DFT code (216 atoms): 34 s on 32 vCPUs (AMD EPYC)."]}